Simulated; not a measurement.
{"formula": "HfZrGe2O8", "space_group": "I-4m2", "property": "second-order optical susceptibility", "method": {"name": "r²SCAN perturbation theory to third order, for the electrons at low frequency with the ions held", "program": "The DFT code for the response for the crystal's structure, with our own scripts for the figures over directions", "known_error": "In our tests on 17 crystals with gaps over 1.5 eV in r²SCAN, a main entry was typically 15% from the one measured with infrared light and at worst 3 times it, in NaNO₂, and small entries were far rougher."}, "notes": ["The response has local fields but no excitons, and keeps r²SCAN's own gap, which is about 5.1 eV on its k-mesh, though a mesh can miss the band edges.", "d is half of χ⁽²⁾, in Voigt's notation with x, y and z along a, b and c. Symmetry, and Kleinman's at low frequency, gives the entries that aren't listed, and all change sign in the inverted crystal.", "A powder's d is Kurtz and Perry's root mean square over orientations, which ignores phase matching. The largest d is a size, without its sign.", "Miller's ratio is the powder's d over the cube of the mean linear susceptibility.", "The values leave out spin–orbit coupling.", "The remaining notes are on the crystal's structure and ground state.", "The gap in r²SCAN is typically 20 to 30% too narrow, by our tests."], "values": {"powder_d_pm_per_V": 0.02, "largest_d_with_pump_and_harmonic_polarised_alike_pm_per_V": 0.02, "light_polarised_for_that_d": "at θ = 55° from z and φ = 0° from x", "d_pm_per_V": {"d31": -0.02}, "refractive_indices_for_light_polarised": {"across c": 1.988, "along c": 2.086}, "miller_ratio_pm_per_V": 0.001}, "structure": {"cell": {"a": 6.692, "c": 6.266}, "sites": [["Hf", "2a", 0, 0, 0], ["Zr", "2c", 0, 0.5, 0.25], ["Ge", "2b", 0, 0, 0.5], ["Ge", "2d", 0, 0.5, 0.75], ["O", "8i", 0.1867, 0, 0.6937], ["O", "8i", 0.3117, 0, 0.0579]], "relaxed_in": "r²SCAN", "starting_structure": "a calculated one from the Alexandria database"}, "ground_state": {"method": "r²SCAN", "program": "dft", "energy_above_hull_meV_per_atom": 21, "magnetic_order": "none"}, "notes_on_the_results": {"notes": ["The structure was relaxed with older ones."]}, "run_times": {"this_property": ["r²SCAN DFPT Raman tensors and χ⁽²⁾ with their ground state (12 atoms, 3×3×3 k-mesh, further k-points of its own for the field's response): 92 s on 16 vCPUs (Intel Xeon)."]}}